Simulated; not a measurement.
{"formula": "Ti3Cu3O", "space_group": "Fd-3m", "property": "a calculation that gave no result", "of": {"calculation": "a slab", "settings": {"faces": 3, "most_electrons": 2100, "hybrid_electrons": 1200, "states": true, "thickness": 12, "hybrid": false}, "face": "(1 0 0)", "cut": "1 of 3"}, "method": {"name": "a slab, for the crystal as relaxed in r²SCAN", "program": "dft"}, "notes": ["Those differ slightly, which adds to the error of any difference between the runs, and can by itself fail a check.", "The remaining notes are on the crystal's structure and ground state.", "r²SCAN binds monovalent Cu in oxides too weakly against divalent Cu and the metal, by about 0.1 eV for each Cu atom in our test against measurement. So it makes Cu₂O unstable against CuO and Cu, though the real one is stable."], "caution": "The crystal's structure or ground state is in some doubt; see the notes after the results.", "structure": {"origin_choice": 2, "cell": {"a": 11.167}, "sites": [["Ti", "48f", 0.4389, 0.125, 0.125], ["Cu", "16c", 0, 0, 0], ["Cu", "32e", 0.2087, 0.2087, 0.2087], ["O", "16d", 0.5, 0.5, 0.5]], "relaxed_in": "r²SCAN", "starting_structure": "a measured one from the Crystallography Open Database"}, "ground_state": {"method": "r²SCAN", "program": "dft", "energy_above_hull_meV_per_atom": 5, "magnetic_order": "ferromagnetic"}, "notes_on_the_results": {"notes": ["The slab of (1 0 0) gave no values. A run needed more time or memory than it was given.", "The remaining notes are on the crystal's structure and ground state.", "DFT often gives a metal weak moments that the real one lacks, so this one's may not be real."]}, "run_times": {"this_calculation": ["The learned potential PET-OMat, first guess at the structure, which DFT may not use (28 atoms): 7 s on 4 vCPUs (Intel Xeon).", "The learned potential PET-OMat, screening and relaxations of candidate slabs, 3 runs (at most 96 atoms): from 43 s to 49 s (both of those: 1 face) on 16 vCPUs (Intel Xeon), summing to 2.4 min.", "r²SCAN relaxation in a fixed cell, 2 runs (spin-polarised, cell with vacuum): 1.9 min (56 atoms, 25 k-points, 5 steps) and 7.5 min (84 atoms, 20 k-points, 6 steps) on 16 vCPUs (AMD EPYC).", "r²SCAN single point, 7 runs (spin-polarised): from 2.4 min (28 atoms, 539 k-points) to 6.5 min (84 atoms, 35 k-points, cell with vacuum) on 16 vCPUs (AMD EPYC), summing to 29 min.", "r²SCAN relaxation in a fixed cell, with its SCF unconverged (56 atoms, 25 k-points, spin-polarised, cell with vacuum): 39 min on 16 vCPUs (AMD EPYC).", "r²SCAN relaxation in a fixed cell, unfinished (56 atoms, 25 k-points, spin-polarised, cell with vacuum): 5.0 h on 32 vCPUs (AMD EPYC).", "r²SCAN relaxation in a fixed cell, 3 runs (spin-polarised, cell with vacuum): from 44 min (56 atoms, 25 k-points, 5 steps) to 5.1 h (84 atoms, 20 k-points, 6 steps) on 16 vCPUs (AMD EPYC), summing to 6.9 h.", "r²SCAN single point (84 atoms, 35 k-points, spin-polarised, cell with vacuum): 10 min on 16 vCPUs (AMD EPYC).", "Together these used 294 vCPU-hours."]}}